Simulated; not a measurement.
{"material": "CuZn(110) on MoSi₂(101) (molybdenum disilicide structure)", "family": "metal films on silicides and a germanide", "design": {"metal": "CuZn(110)", "substrate": "MoSi2(101)"}, "interface": "CuZn(110) on MoSi₂(101) (molybdenum disilicide structure)", "metal_structure": "caesium chloride", "model": "A clean film on a clean face, at 0 K. It is strained to a common cell with at least six of its atoms to a layer, and never to a smaller one or a multiple of that, even where the two lattices match, so it usually meets the face at many different sites. The work of adhesion is the work to part them, or twice the metal's surface energy if that is less. The contact angle follows from it by the Young–Dupré equation.", "method": "r²SCAN+rVV10 with PAW at 450 eV, in the DFT code. The learned potential PET-MAD searched for the face's reconstruction and the film's placing, and DFT relaxed the lowest that it found, with the ceramic's lower half held and the film's outer layers rigid. There is no dipole correction. Each material's crystal and surface energy, and an insulator's band edges, were calculated once beforehand, and aren't among this design's timed runs.", "check_against_measurements": {"summary": "No measurement of wetting was found for these crystals, so the values are unchecked. On insulating oxides and halides, the same method's changes were 0.73 J/m² off, against 0.84 for predicting none.", "properties": {}}, "warnings": ["The film is perfectly ordered, and none of its elements is let gather at a face. Its contact angle is only formal."], "work_of_adhesion_J_per_m2": 2.98, "work_to_part_J_per_m2": 2.98, "work_to_part_before_sides_relax_J_per_m2": 3.14, "work_to_part_by_PET_MAD_J_per_m2": 2.51, "given_back_as_sides_relax_J_per_m2": {"film": 0.09, "ceramic": 0.06}, "contact_angle_degrees": 32, "metal_surface_energy_J_per_m2": 1.61, "ceramic_surface_energy_mean_of_both_faces_J_per_m2": 2.61, "first_layer_above_highest_ceramic_atom_angstrom": 1.82, "first_layer_to_nearest_ceramic_atom": {"Cu–Si": {"least_angstrom": 2.26, "mean_angstrom": 2.32, "film_atoms": 8, "film_atoms_near_the_least": 8, "near_means_within_angstrom": 0.35}, "Cu–Mo": {"least_angstrom": 2.94, "mean_angstrom": 3.1, "film_atoms": 8, "film_atoms_near_the_least": 7, "near_means_within_angstrom": 0.35}, "Zn–Si": {"least_angstrom": 2.4, "mean_angstrom": 2.53, "film_atoms": 8, "film_atoms_near_the_least": 7, "near_means_within_angstrom": 0.35}, "Zn–Mo": {"least_angstrom": 2.91, "mean_angstrom": 2.93, "film_atoms": 8, "film_atoms_near_the_least": 8, "near_means_within_angstrom": 0.35}}, "in_the_top_angstrom_of_a_cell_of_the_bare_face": "1 Si and 1 Mo", "area_angstrom2": 94.4, "film_principal_strains": [0.0268, -0.0375], "angle_as_laid_between_film_shortest_in_plane_bond_and_face_shortest_repeat_degrees": 56.5, "k_mesh": [3, 2, 1], "crystals": ["MoSi₂ is indexed in I4/mmm, with a = 3.197 Å, c = 7.811 Å, as DFT relaxed it. It started from the Crystallography Open Database's entry 1010282, which PET-MAD relaxed first.", "CuZn is indexed in Pm-3m, with a = 2.906 Å, as DFT relaxed it. It started from the Crystallography Open Database's entry 9008814, which PET-MAD relaxed first."], "structure_relaxed_by_PET_MAD": {"cell_angstrom": [[-7.893, 2.989, 0.0], [-7.909, -8.968, 0.0], [0.0, 0.0, 26.723]], "elements": ["Si", "Si", "Si", "Si", "Si", "Si", "Si", "Mo", "Mo", "Mo", "Mo", "Mo", "Mo", "Mo", "Si", "Si", "Si", "Si", "Si", "Si", "Si", "Si", "Si", "Si", "Si", "Si", "Si", "Si", "Mo", "Mo", "Mo", "Mo", "Mo", "Mo", "Mo", "Si", "Si", "Si", "Si", "Si", "Si", "Si", "Si", "Si", "Si", "Si", "Si", "Si", "Si", "Mo", "Mo", "Mo", "Mo", "Mo", "Mo", "Mo", "Si", "Si", "Si", "Si", "Si", "Si", "Si", "Zn", "Zn", "Zn", "Zn", "Zn", "Zn", "Zn", "Zn", "Cu", "Cu", "Cu", "Cu", "Cu", "Cu", "Cu", "Cu", "Zn", "Zn", "Zn", "Zn", "Zn", "Zn", "Zn", "Zn", "Cu", "Cu", "Cu", "Cu", "Cu", "Cu", "Cu", "Cu", "Zn", "Zn", "Zn", "Zn", "Zn", "Zn", "Zn", "Zn", "Cu", "Cu", "Cu", "Cu", "Cu", "Cu", "Cu", "Cu", "Zn", "Zn", "Zn", "Zn", "Zn", "Zn", "Zn", "Zn", "Cu", "Cu", "Cu", "Cu", "Cu", "Cu", "Cu", "Cu"], "positions_angstrom": [[-10.069, -4.731, 5.5], [-14.582, -4.731, 5.5], [-8.937, -1.742, 5.5], [-5.556, -4.731, 5.5], [-11.201, -7.721, 5.5], [-7.804, 1.248, 5.5], [-4.424, -1.742, 5.5], [-7.851, -3.863, 6.389], [-12.364, -3.863, 6.389], [-6.719, -0.874, 6.389], [-11.231, -0.874, 6.389], [-8.983, -6.853, 6.389], [-5.586, 2.116, 6.389], [-2.206, -0.874, 6.389], [-6.771, -5.981, 7.295], [-11.284, -5.981, 7.295], [-5.639, -2.992, 7.295], [-10.152, -2.992, 7.295], [-7.887, 2.987, 7.295], [-4.507, -0.002, 7.295], [-9.02, -0.002, 7.295], [-9.02, -5.129, 8.276], [-13.532, -5.129, 8.276], [-7.888, -2.14, 8.276], [-12.4, -2.14, 8.276], [-10.152, -8.119, 8.276], [-6.755, 0.85, 8.276], [-3.375, -2.14, 8.276], [-6.761, -4.276, 9.281], [-11.273, -4.276, 9.281], [-5.628, -1.287, 9.281], [-10.141, -1.287, 9.281], [-7.893, -7.266, 9.281], [-4.496, 1.703, 9.281], [-9.009, 1.703, 9.281], [-9.027, -3.413, 10.283], [-13.549, -3.427, 10.295], [-7.892, -0.429, 10.272], [-4.523, -3.421, 10.288], [-10.16, -6.394, 10.296], [-6.766, 2.558, 10.285], [-3.385, -0.418, 10.29], [-7.866, -5.55, 11.244], [-12.391, -5.58, 11.243], [-6.735, -2.572, 11.237], [-11.266, -2.592, 11.224], [-1.092, 0.439, 11.227], [-5.606, 0.409, 11.238], [-10.125, 0.418, 11.208], [-10.146, -4.673, 12.227], [-6.784, -7.715, 12.23], [-9.023, -1.696, 12.205], [-5.636, -4.711, 12.216], [-3.366, 1.286, 12.22], [-7.902, 1.265, 12.207], [-4.5, -1.714, 12.209], [-7.918, -3.768, 13.093], [-12.464, -3.896, 13.055], [-6.814, -0.844, 13.093], [-3.398, -3.858, 12.975], [-9.037, -6.755, 13.067], [-5.702, 2.083, 13.094], [-2.255, -0.835, 12.979], [-16.153, -6.199, 14.64], [-20.192, -4.77, 14.961], [-21.199, -7.38, 14.978], [-17.196, -8.888, 14.572], [-22.179, -10.005, 14.965], [-26.097, -8.617, 14.622], [-23.114, -12.601, 14.877], [-27.082, -11.181, 14.85], [-17.805, -4.319, 15.129], [-13.741, -5.554, 15.024], [-22.674, -5.247, 14.932], [-18.781, -6.849, 15.142], [-23.716, -7.988, 14.927], [-19.746, -9.391, 15.143], [-24.715, -10.699, 15.005], [-20.691, -11.933, 15.137], [-18.09, -5.595, 17.165], [-22.045, -4.071, 17.062], [-23.05, -6.68, 17.034], [-19.059, -8.193, 17.167], [-24.028, -9.298, 17.056], [-20.052, -10.781, 17.168], [-25.01, -11.925, 17.117], [-21.059, -13.408, 17.126], [-15.64, -5.05, 16.958], [-19.558, -3.49, 17.031], [-20.563, -6.125, 17.056], [-16.619, -7.633, 16.818], [-21.554, -8.742, 17.056], [-17.604, -10.23, 16.808], [-22.546, -11.377, 17.037], [-26.472, -9.823, 16.944], [-16.052, -6.339, 19.168], [-19.998, -4.845, 19.168], [-20.989, -7.46, 19.168], [-17.043, -8.955, 19.168], [-21.98, -10.076, 19.168], [-25.926, -8.582, 19.168], [-22.971, -12.692, 19.168], [-26.917, -11.197, 19.168], [-17.53, -4.284, 19.168], [-13.583, -5.779, 19.168], [-22.467, -5.405, 19.168], [-18.52, -6.9, 19.168], [-23.458, -8.021, 19.168], [-19.511, -9.516, 19.168], [-24.448, -10.637, 19.168], [-20.502, -12.132, 19.168], [-18.025, -5.592, 21.223], [-21.972, -4.097, 21.223], [-22.962, -6.713, 21.223], [-19.016, -8.208, 21.223], [-23.953, -9.329, 21.223], [-20.007, -10.824, 21.223], [-24.944, -11.945, 21.223], [-20.997, -13.44, 21.223], [-15.556, -5.032, 21.223], [-19.503, -3.537, 21.223], [-20.494, -6.152, 21.223], [-16.547, -7.647, 21.223], [-21.484, -8.768, 21.223], [-17.538, -10.263, 21.223], [-22.475, -11.384, 21.223], [-26.422, -9.889, 21.223]]}, "structure_relaxed_by_DFT": {"cell_angstrom": [[-7.893, 2.989, 0.0], [-7.909, -8.968, 0.0], [0.0, 0.0, 26.723]], "elements": ["Si", "Si", "Si", "Si", "Si", "Si", "Si", "Mo", "Mo", "Mo", "Mo", "Mo", "Mo", "Mo", "Si", "Si", "Si", "Si", "Si", "Si", "Si", "Si", "Si", "Si", "Si", "Si", "Si", "Si", "Mo", "Mo", "Mo", "Mo", "Mo", "Mo", "Mo", "Si", "Si", "Si", "Si", "Si", "Si", "Si", "Si", "Si", "Si", "Si", "Si", "Si", "Si", "Mo", "Mo", "Mo", "Mo", "Mo", "Mo", "Mo", "Si", "Si", "Si", "Si", "Si", "Si", "Si", "Zn", "Zn", "Zn", "Zn", "Zn", "Zn", "Zn", "Zn", "Cu", "Cu", "Cu", "Cu", "Cu", "Cu", "Cu", "Cu", "Zn", "Zn", "Zn", "Zn", "Zn", "Zn", "Zn", "Zn", "Cu", "Cu", "Cu", "Cu", "Cu", "Cu", "Cu", "Cu", "Zn", "Zn", "Zn", "Zn", "Zn", "Zn", "Zn", "Zn", "Cu", "Cu", "Cu", "Cu", "Cu", "Cu", "Cu", "Cu", "Zn", "Zn", "Zn", "Zn", "Zn", "Zn", "Zn", "Zn", "Cu", "Cu", "Cu", "Cu", "Cu", "Cu", "Cu", "Cu"], "positions_angstrom": [[-10.069, -4.731, 5.5], [-14.582, -4.731, 5.5], [-8.937, -1.742, 5.5], [-5.556, -4.731, 5.5], [-11.201, -7.721, 5.5], [-7.804, 1.248, 5.5], [-4.424, -1.742, 5.5], [-7.851, -3.863, 6.389], [-12.364, -3.863, 6.389], [-6.719, -0.874, 6.389], [-11.231, -0.874, 6.389], [-8.983, -6.853, 6.389], [-5.586, 2.116, 6.389], [-2.206, -0.874, 6.389], [-6.771, -5.981, 7.295], [-11.284, -5.981, 7.295], [-5.639, -2.992, 7.295], [-10.152, -2.992, 7.295], [-7.887, 2.987, 7.295], [-4.507, -0.002, 7.295], [-9.02, -0.002, 7.295], [-9.02, -5.129, 8.276], [-13.532, -5.129, 8.276], [-7.888, -2.14, 8.276], [-12.4, -2.14, 8.276], [-10.152, -8.119, 8.276], [-6.755, 0.85, 8.276], [-3.375, -2.14, 8.276], [-6.761, -4.276, 9.281], [-11.273, -4.276, 9.281], [-5.628, -1.287, 9.281], [-10.141, -1.287, 9.281], [-7.893, -7.266, 9.281], [-4.496, 1.703, 9.281], [-9.009, 1.703, 9.281], [-9.026, -3.413, 10.273], [-13.548, -3.428, 10.284], [-7.892, -0.43, 10.264], [-4.521, -3.422, 10.281], [-10.16, -6.396, 10.285], [-6.766, 2.555, 10.274], [-3.384, -0.421, 10.283], [-7.872, -5.537, 11.237], [-12.405, -5.591, 11.236], [-6.739, -2.568, 11.239], [-11.281, -2.601, 11.209], [-1.099, 0.451, 11.214], [-5.614, 0.403, 11.24], [-10.136, 0.42, 11.194], [-10.177, -4.672, 12.206], [-6.808, -7.699, 12.205], [-9.054, -1.689, 12.189], [-5.652, -4.702, 12.211], [-3.386, 1.284, 12.215], [-7.929, 1.277, 12.19], [-4.512, -1.714, 12.219], [-7.958, -3.765, 13.069], [-12.492, -3.886, 13.007], [-6.848, -0.831, 13.072], [-3.421, -3.858, 12.91], [-9.065, -6.748, 13.023], [-5.735, 2.106, 13.067], [-2.272, -0.825, 12.919], [-16.217, -6.216, 14.666], [-20.255, -4.721, 14.945], [-21.275, -7.351, 14.966], [-17.245, -8.872, 14.566], [-22.257, -9.994, 14.95], [-26.134, -8.569, 14.639], [-23.188, -12.609, 14.868], [-27.136, -11.122, 14.845], [-17.87, -4.302, 15.043], [-13.791, -5.537, 14.972], [-22.713, -5.245, 14.901], [-18.875, -6.821, 15.032], [-23.748, -7.968, 14.896], [-19.832, -9.347, 15.029], [-24.764, -10.686, 14.956], [-20.752, -11.898, 15.045], [-18.106, -5.593, 17.074], [-22.049, -4.066, 16.992], [-23.05, -6.68, 16.975], [-19.085, -8.184, 17.073], [-24.034, -9.3, 16.99], [-20.068, -10.77, 17.073], [-25.02, -11.932, 17.042], [-21.065, -13.395, 17.042], [-15.654, -5.062, 16.918], [-19.565, -3.472, 16.98], [-20.57, -6.116, 17.003], [-16.637, -7.642, 16.815], [-21.566, -8.745, 17.005], [-17.613, -10.211, 16.802], [-22.562, -11.385, 16.986], [-26.478, -9.803, 16.904], [-16.044, -6.342, 19.082], [-19.99, -4.847, 19.082], [-20.981, -7.463, 19.082], [-17.034, -8.958, 19.082], [-21.972, -10.079, 19.082], [-25.918, -8.584, 19.082], [-22.962, -12.695, 19.082], [-26.909, -11.2, 19.082], [-17.521, -4.287, 19.082], [-13.575, -5.782, 19.082], [-22.459, -5.408, 19.082], [-18.512, -6.902, 19.082], [-23.449, -8.024, 19.082], [-19.503, -9.518, 19.082], [-24.44, -10.639, 19.082], [-20.494, -12.134, 19.082], [-18.017, -5.595, 21.137], [-21.963, -4.1, 21.137], [-22.954, -6.716, 21.137], [-19.008, -8.21, 21.137], [-23.945, -9.332, 21.137], [-19.998, -10.826, 21.137], [-24.936, -11.947, 21.137], [-20.989, -13.442, 21.137], [-15.548, -5.034, 21.137], [-19.495, -3.539, 21.137], [-20.485, -6.155, 21.137], [-16.539, -7.65, 21.137], [-21.476, -8.771, 21.137], [-17.53, -10.266, 21.137], [-22.467, -11.387, 21.137], [-26.413, -9.892, 21.137]]}, "run_times": ["search of a film's placings with PET-MAD (127 atoms): 124 s on 16 vCPUs (AMD EPYC).", "r²SCAN+rVV10 relaxation of a slab, 5 runs (63 to 127 atoms): 33 to 174 s each on 16 vCPUs (AMD EPYC, Intel Xeon)."]}